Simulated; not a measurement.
{"formula": "K4CoMo4O15", "space_group": "P-1", "property": "band gap", "method": {"name": "HSE06, without phonons or spin–orbit coupling", "program": "dft", "known_error": "In our tests on 44 magnetic insulators of 3d metals, HSE06 missed the measured gap, mostly an edge of absorption, by 0.7 eV on average, and was usually too wide."}, "notes": ["Excitations within a partly filled d shell can absorb light far below this gap.", "Coordinates of k are in the reciprocal axes of the conventional cell.", "The remaining notes are on the crystal's structure and ground state.", "The crystal's structure is within 0.1 Å of space group P-3.", "r²SCAN+U can choose the wrong magnetic order, or give one to a crystal that really has none.", "With a U, an order of the d orbitals can distort a crystal far more than it really does."], "values": {"band_gap_eV": 4.19, "gap_type": "indirect, but nearly direct", "valence_top_at": "zone-boundary point k = (0, 0, 0.5)", "conduction_bottom_at": "Γ", "least_direct_gap_eV": 4.2, "least_direct_gap_at": "zone-boundary point k = (0, 0, 0.5)", "sizes_of_the_largest_moments_within_atomic_spheres_μB": {"Co": 2.63}}, "structure": {"cell": {"a": 8.163, "b": 10.295, "c": 10.299, "alpha": 119.96, "beta": 90.04, "gamma": 90}, "sites": [["K", "1a", 0, 0, 0], ["K", "1d", 0.5, 0, 0], ["K", "2i", 0.1381, 0.0926, 0.6973], ["K", "2i", 0.139, 0.3033, 0.3962], ["K", "2i", 0.1388, 0.6047, 0.9075], ["Co", "2i", 0.4717, 0.3316, 0.6663], ["Mo", "2i", 0.1457, 0.6665, 0.3335], ["Mo", "2i", 0.3645, 0.3411, 0.014], ["Mo", "2i", 0.3643, 0.9862, 0.3262], ["Mo", "2i", 0.3652, 0.6741, 0.6604], ["O", "2i", 0.054, 0.5197, 0.3454], ["O", "2i", 0.0539, 0.6547, 0.175], ["O", "2i", 0.0539, 0.825, 0.48], ["O", "2i", 0.2104, 0.2186, 0.0056], ["O", "2i", 0.2114, 0.7887, 0.7828], ["O", "2i", 0.2106, 0.994, 0.2114], ["O", "2i", 0.3406, 0.1476, 0.5084], ["O", "2i", 0.341, 0.3628, 0.8531], ["O", "2i", 0.342, 0.4919, 0.6391], ["O", "2i", 0.3442, 0.8146, 0.3352], ["O", "2i", 0.3448, 0.5215, 0.1857], ["O", "2i", 0.3448, 0.666, 0.48], ["O", "2i", 0.4402, 0.2606, 0.27], ["O", "2i", 0.441, 0.0096, 0.7386], ["O", "2i", 0.4413, 0.7292, 0.9909]], "relaxed_in": "r²SCAN+U (U = 2.3 eV on Co and 2.7 eV on Mo)", "starting_structure": "a measured one from the Crystallography Open Database"}, "ground_state": {"method": "r²SCAN+U", "program": "dft", "energy_above_hull_meV_per_atom": 0, "band_gap_eV": 3.37, "magnetic_order": "antiferromagnetic"}, "notes_on_the_results": {"notes": ["The remaining notes are on the crystal's structure and ground state.", "The crystal's relaxation began in space group P-3 with 48 atoms in the primitive cell, and didn't keep that symmetry."]}, "run_times": {"this_property": ["HSE06 single point with band energies (48 atoms, 8 k-points, bands at 4 k-points, spin-polarised): 3.0 min on 32 vCPUs (AMD EPYC)."]}}